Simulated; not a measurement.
{"material": "amorphous C₆₈H₃₂ at 1.969 g/cm³", "family": "covalent amorphous films", "design": {"base": "C", "second": "H", "second_percent": 32, "third": null, "third_percent": 0, "fourth": null, "fourth_percent": 0, "packing": 72}, "nominal_atomic_percent": {"C": 68.0, "H": 32.0}, "method": "One cell of this glass, which learned potentials quenched from the melt and DFT then relaxed. One cell's values scatter about the glass's. Springs hindered gas molecules from forming while it was hot, and where there is Si they also hinder any O from bonding to C or H. The density is an input. So fast a quench leaves far more dangling bonds than a real film has, and the composition may really crystallise or unmix. VASP then calculated the cells in r²SCAN+rVV10 at one k-point, without spin. A cell counts as relaxed if no force is over 0.15 eV/Å. A learned potential proposes how the ions follow a strain or a field, and directions in which it slides are pinned. That can leave one cell's modulus a fifth too high. The moduli are Voigt's averages, an upper bound. Neighbours are counted within 0.4 Å of the sum of their covalent radii but not across four-membered rings, and their means are over the atoms other than hydrogen. The mean bond length averages each kind of bond's median, and leaves out bonds to hydrogen. The formation energy is from the elements' crystals and molecules, whose runs had their own cutoff and k-meshes, with no correction. The electrons' responses are plain r²SCAN's. The spectrum is of independent electrons on a finer mesh, with the empty bands raised by HSE06's shift. The index is at 633 nm, from ε∞ in a finite field, with that spectrum's dispersion. A defect's absorption can pull a cell's index below √ε∞.", "check_against_measurements": {"summary": "Against measurements on deposited films, at their measured densities, this method's mean error, and its root-mean-square error in a change, were: Young's modulus 15% high and 31% (9 cases, and 4 with no value); index 31% high and 76% (10 cases, and 7 with no value); dielectric constant κ 4% low and 23% (13 cases, and 1 with no value). Over amorphous materials of all sorts, they were 1% high and 2% for 50 bond lengths, and 1% high and 13% for 53 coordination numbers. The index did no better than predicting no change. No formation energy or thermal conductivity was compared.", "properties": {"Young's modulus": {"bar": "missed, with an error in a change of 31%, against a bar of 22% and 143% for predicting no change", "least_change_taken_as_resolved": "37%"}, "dielectric constant κ": {"bar": "missed, with an error in a change of 23%, against a bar of 15% and 40% for predicting no change", "least_change_taken_as_resolved": "27%"}, "mean bond length": {"bar": "missed, with an error in a change of 2.7% among films, against a bar of 2% and 22% for predicting no change", "least_change_taken_as_resolved": "4%"}, "mean coordination number": {"bar": "missed, with an error in a change of 13% (15% among films), against a bar of 10% and 69% for predicting no change", "least_change_taken_as_resolved": "17%"}}, "failed": {"refractive index": "an error in a change of 76%, against a bar of 3.5% and 18% for predicting no change"}}, "atoms_in_the_cell": {"C": 89, "H": 42}, "density_g_per_cm3": 1.969, "youngs_modulus_gpa": 166.173, "mean_coordination": 3.213, "mean_bond_length_angstrom": 1.442, "formation_energy_ev_per_atom": 0.229, "pressure_gpa": 5.572, "bulk_modulus_gpa": 126.317, "shear_modulus_gpa": 64.874, "hse06_gap_between_levels_at_gamma_ev": 0.238, "failures": ["It gave no response to a field. Its gap in r²SCAN is under 0.25 eV, which is too narrow for a finite field."], "structure_from_the_learned_potential": {"cubic_cell_side_angstrom": 9.786, "positions_angstrom": {"C": [[0.055, 8.26, 8.556], [9.175, 9.474, 0.871], [5.836, 8.641, 0.539], [4.874, 2.411, 3.52], [8.304, 2.038, 0.074], [3.514, 8.314, 4.692], [9.17, 7.456, 7.354], [9.206, 6.597, 2.286], [3.096, 9.297, 0.768], [7.012, 4.635, 5.225], [7.838, 0.184, 3.219], [4.438, 4.656, 7.993], [5.601, 1.939, 8.253], [0.577, 9.548, 8.079], [3.08, 2.93, 6.868], [4.764, 8.06, 4.076], [5.013, 8.744, 2.874], [8.31, 9.044, 5.514], [0.818, 8.13, 5.528], [1.94, 5.761, 3.318], [8.192, 0.344, 1.819], [2.57, 9.192, 4.186], [9.425, 5.47, 8.681], [6.23, 3.443, 1.181], [4.146, 6.778, 6.447], [5.921, 0.467, 8.369], [1.461, 6.143, 6.93], [2.11, 4.178, 8.752], [3.259, 3.948, 7.918], [1.799, 7.314, 6.102], [5.224, 6.274, 5.706], [6.971, 5.335, 9.475], [5.563, 4.24, 7.143], [0.577, 1.491, 3.839], [9.389, 3.931, 8.708], [7.666, 1.493, 1.227], [6.031, 1.79, 3.033], [3.946, 0.377, 0.069], [6.625, 9.321, 7.507], [9.295, 8.19, 6.077], [9.316, 2.516, 3.883], [4.125, 7.065, 7.899], [7.054, 9.506, 6.057], [6.801, 6.718, 3.798], [7.811, 3.56, 5.627], [5.246, 9.73, 9.584], [2.887, 6.41, 2.31], [6.828, 7.254, 2.38], [7.767, 7.016, 7.681], [8.082, 6.144, 8.942], [1.04, 3.339, 8.748], [5.039, 1.063, 5.524], [8.95, 8.454, 0.001], [4.214, 3.233, 2.539], [8.307, 3.355, 9.596], [8.71, 9.532, 4.207], [6.262, 0.493, 5.138], [7.367, 2.754, 6.681], [7.15, 4.107, 0.234], [4.537, 5.929, 8.817], [2.276, 1.846, 7.276], [1.066, 4.822, 2.581], [6.652, 2.244, 1.831], [9.064, 3.035, 5.088], [5.835, 8.235, 1.896], [0.285, 0.186, 4.078], [1.657, 3.569, 2.184], [9.686, 5.205, 2.076], [1.368, 1.986, 8.308], [6.189, 2.975, 7.339], [0.021, 6.06, 7.305], [0.702, 0.466, 0.607], [7.922, 6.985, 1.651], [4.967, 3.855, 1.493], [5.536, 6.983, 4.517], [6.867, 8.085, 8.116], [5.984, 5.071, 6.078], [0.871, 0.756, 8.906], [7.136, 5.23, 3.867], [4.401, 2.094, 4.829], [7.963, 7.352, 0.222], [2.896, 3.331, 2.435], [3.133, 7.491, 5.755], [6.675, 0.77, 3.778], [6.539, 7.707, 9.496], [1.27, 9.085, 4.582], [3.685, 3.06, 5.62], [5.821, 6.239, 9.628], [1.788, 9.356, 1.09]], "H": [[3.751, 5.881, 9.569], [4.796, 7.919, 8.005], [4.435, 4.549, 0.875], [0.658, 9.729, 7.027], [1.349, 6.52, 3.814], [9.746, 2.708, 5.872], [3.848, 4.079, 5.289], [6.427, 4.705, 3.221], [5.5, 6.209, 0.88], [3.162, 7.478, 8.19], [2.385, 0.89, 6.779], [1.036, 2.886, 1.619], [9.1, 4.522, 1.481], [7.936, 1.864, 6.914], [4.526, 1.989, 8.072], [2.803, 0.129, 3.423], [0.917, 7.655, 8.884], [3.545, 1.279, 9.425], [2.045, 5.117, 9.278], [1.788, 5.241, 6.404], [4.637, 0.787, 6.48], [9.079, 3.647, 7.696], [2.467, 6.363, 1.303], [9.181, 6.838, 3.351], [7.404, 6.42, 6.846], [9.267, 5.497, 6.538], [0.177, 7.27, 1.878], [4.395, 9.587, 2.635], [8.122, 5.009, 3.48], [0.665, 1.387, 1.181], [8.645, 2.682, 3.052], [3.031, 7.447, 2.55], [3.583, 8.396, 1.097], [0.332, 5.818, 9.448], [1.445, 8.561, 1.732], [3.866, 5.939, 2.305], [8.923, 1.414, 9.255], [2.067, 6.168, 7.819], [2.508, 5.244, 4.091], [7.584, 7.243, 4.368], [1.605, 1.795, 3.987], [5.653, 2.303, 9.279]]}}, "structure_relaxed_by_dft": {"cubic_cell_side_angstrom": 9.786, "positions_angstrom": {"C": [[0.041, 8.273, 8.536], [9.164, 9.468, 0.858], [5.817, 8.629, 0.522], [4.884, 2.429, 3.537], [8.267, 2.02, 0.052], [3.536, 8.357, 4.708], [9.166, 7.449, 7.351], [9.213, 6.621, 2.282], [3.096, 9.301, 0.756], [7.031, 4.657, 5.239], [7.832, 0.172, 3.202], [4.435, 4.637, 7.984], [5.611, 1.931, 8.23], [0.503, 9.586, 8.062], [3.064, 2.921, 6.872], [4.788, 8.097, 4.094], [5.053, 8.783, 2.888], [8.313, 9.032, 5.503], [0.834, 8.143, 5.532], [1.981, 5.767, 3.312], [8.186, 0.341, 1.814], [2.576, 9.204, 4.166], [9.431, 5.471, 8.687], [6.208, 3.447, 1.172], [4.142, 6.766, 6.454], [5.956, 0.46, 8.375], [1.472, 6.151, 6.916], [2.106, 4.188, 8.757], [3.246, 3.951, 7.911], [1.815, 7.353, 6.12], [5.217, 6.267, 5.705], [6.972, 5.322, 9.459], [5.569, 4.231, 7.138], [0.555, 1.496, 3.929], [9.392, 3.93, 8.724], [7.643, 1.492, 1.223], [6.034, 1.809, 3.05], [3.951, 0.417, 0.089], [6.631, 9.295, 7.501], [9.297, 8.178, 6.06], [9.305, 2.512, 3.939], [4.104, 7.035, 7.923], [7.061, 9.498, 6.052], [6.795, 6.72, 3.792], [7.842, 3.6, 5.647], [5.229, 9.733, 9.565], [2.927, 6.408, 2.294], [6.817, 7.248, 2.37], [7.766, 6.99, 7.665], [8.081, 6.137, 8.935], [1.037, 3.345, 8.754], [5.042, 1.055, 5.529], [8.947, 8.445, 9.778], [4.183, 3.221, 2.546], [8.295, 3.345, 9.595], [8.702, 9.503, 4.181], [6.27, 0.495, 5.145], [7.402, 2.767, 6.683], [7.147, 4.101, 0.246], [4.529, 5.902, 8.834], [2.314, 1.818, 7.341], [1.082, 4.836, 2.588], [6.646, 2.253, 1.847], [9.124, 3.138, 5.106], [5.831, 8.238, 1.884], [0.28, 0.163, 4.048], [1.632, 3.577, 2.171], [9.691, 5.229, 2.096], [1.37, 1.99, 8.328], [6.208, 2.97, 7.33], [0.032, 6.061, 7.303], [0.693, 0.455, 0.606], [7.921, 6.989, 1.643], [4.929, 3.835, 1.467], [5.535, 7.0, 4.521], [6.831, 8.042, 8.085], [5.984, 5.073, 6.08], [0.833, 0.767, 8.907], [7.14, 5.237, 3.873], [4.405, 2.1, 4.839], [7.947, 7.352, 0.206], [2.862, 3.258, 2.436], [3.155, 7.534, 5.775], [6.67, 0.763, 3.78], [6.513, 7.681, 9.479], [1.28, 9.09, 4.57], [3.65, 3.047, 5.616], [5.824, 6.218, 9.62], [1.778, 9.302, 1.038]], "H": [[3.758, 5.826, 9.599], [4.774, 7.892, 8.028], [4.37, 4.505, 0.842], [0.532, 0.021, 7.011], [1.4, 6.539, 3.81], [0.101, 2.966, 5.873], [3.791, 4.074, 5.283], [6.427, 4.688, 3.245], [5.534, 6.155, 0.89], [3.14, 7.45, 8.217], [2.473, 0.821, 6.935], [1.001, 2.959, 1.538], [9.094, 4.531, 1.525], [7.987, 1.883, 6.921], [4.54, 1.934, 8.007], [2.796, 0.106, 3.363], [0.938, 7.716, 8.869], [3.547, 1.331, 9.467], [2.017, 5.139, 9.26], [1.783, 5.27, 6.343], [4.636, 0.757, 6.482], [9.089, 3.646, 7.706], [2.504, 6.33, 1.286], [9.192, 6.884, 3.348], [7.435, 6.385, 6.826], [9.275, 5.489, 6.541], [0.181, 7.29, 1.856], [4.433, 9.628, 2.641], [8.126, 5.017, 3.475], [0.69, 1.366, 1.203], [8.554, 2.575, 3.162], [3.056, 7.457, 2.511], [3.59, 8.393, 1.064], [0.335, 5.824, 9.458], [1.435, 8.442, 1.597], [3.914, 5.945, 2.301], [8.871, 1.375, 9.235], [2.085, 6.139, 7.8], [2.549, 5.237, 4.082], [7.583, 7.251, 4.354], [1.564, 1.804, 4.193], [5.605, 2.331, 9.246]]}}, "run_times": ["melt and quenches on learned NEPs in LAMMPS, and an anneal on PET-MAD-S 1.6, 6 runs (131 to 132 atoms): 6,972 to 8,831 s each on 4 vCPUs (AMD EPYC).", "r²SCAN+rVV10 relaxation in VASP, 5 runs (131 to 132 atoms): 279 to 1,771 s each on 16 vCPUs (AMD EPYC, Intel Xeon).", "a step, with no result, 3 runs: 52 to 192 s each on 16 vCPUs (AMD EPYC).", "r²SCAN+rVV10 elastic constants in VASP, 5 runs (131 to 132 atoms): 604 to 3,308 s each on 16 vCPUs (AMD EPYC, Intel Xeon).", "HSE06 levels in VASP, 3 runs (131 atoms): 63 to 407 s each on 16 vCPUs (AMD EPYC, Intel Xeon).", "r²SCAN optical spectrum in VASP, 3 runs (131 atoms): 272 to 1,010 s each on 16 vCPUs (AMD EPYC, Intel Xeon)."]}